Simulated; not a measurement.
{"material": "amorphous SiO₂/largely crystalline HfO₂ with an oxide layer of 75% Y and 25% Eu", "family": "dipole layers between amorphous silica and largely crystalline hafnia", "design": {"dopant": "Y", "codopant": "Eu", "share": 25}, "added_cations_1e14_per_cm2": {"Eu": 1.81, "Y": 5.44}, "method": "Learned potentials made this structure. NEP89 quenched the two films, and PET-MAD relaxed them, and then, with every mass set to 25 u, melted the middle of the stack at 5000 K, held it at 3200 K for 4.5 ps, cooled it to 1400 K in 9 ps and then to 100 K, and relaxed it. r²SCAN in VASP at 420 eV (PAW, Γ point, dipole correction) then relaxed it for up to 12 steps, towards 0.12 eV/Å. Atoms tagged 0 stayed where the potentials put them, and those tagged 2 moved as one body. A threshold shift is the vacuum step of a blank, which is the same stack with a layer of HfO₂, less this stack's. The learned potential is poor for open 4f shells, so it melted Y in place of Eu, and only the DFT relaxation tells the two apart. There Eu is trivalent, with its 4f electrons held in the core, so their levels are left out of the gap. Our DFT code has no PAW file of Eu, Gd or Yb with 4f in the core, so VASP calculated these cells. The undoped ones are our DFT code's.", "check_against_measurements": "This method missed its check: for six elements, differences between mean shifts were 0.32 V off, where 0.25 was allowed and predicting no change gives 0.44. That supports a large change's direction, and not its size. The other quantities are unchecked. No measured shift was compared for Eu. Measured with Y alone, in other stacks: −0.14 V for 0.1 nm of its oxide, and −0.22 V for 0.7 nm (Zheng et al., IEEE Transactions on Electron Devices, 2022).", "limits": "There is no silicon channel, gate metal or fixed charge, and the layer was put at the interface by hand. The potentials have no explicit long-range electrostatics. PET-MAD's energies favour large dipoles more than r²SCAN's do, so it probably exaggerates differences between layers. The slab's free faces can set its gap. The melt's height is fixed by an assumed volume for each oxide, which the added thickness mostly repeats.", "note": "This is one small glass. Its step scatters from glass to glass by 0.6 to 1.2 V, depending on the layer, so only the mean of many is a prediction. A state's shares are of its weight inside VASP's PAW spheres, and another division would give other shares.", "zero_of_the_shifts": "The blank only adds HfO₂ to HfO₂, which should shift nothing, yet its vacuum step lies 0.26 ± 0.05 V from that of the stack with no layer, for an unknown cause. So the zero of these shifts is unsure by about that much, and those from the blank were mostly more negative than the measured ones.", "threshold_shift_of_all_cells_V": {"mean": -0.601, "standard_error": 0.073, "cells": 128, "mean_from_the_stack_with_no_layer": -0.336}, "r2SCAN": {"vacuum_step_hafnia_less_silica_eV": -1.252, "slab_gap_eV": 4.585, "highest_filled_state_shares": {"Si": 0.0, "O": 0.95, "Hf": 0.05, "Y": 0.0, "Eu": 0.0}, "lowest_empty_state_shares": {"Si": 0.0, "O": 0.15, "Hf": 0.84, "Y": 0.0, "Eu": 0.0}, "threshold_shift_V": -0.375, "largest_force_left_eV_per_angstrom": 0.238, "dopants": {"Eu": {"effective_coordination_number": 5.28, "oxygen_bond_angstrom": 2.276, "share_of_its_oxygens_on_Si": 0.33, "share_of_its_oxygens_on_Hf": 0.44}, "Y": {"effective_coordination_number": 5.02, "oxygen_bond_angstrom": 2.246, "share_of_its_oxygens_on_Si": 0.36, "share_of_its_oxygens_on_Hf": 0.55}}, "Si_O_Si_bridges": 43, "oxygens_on_one_Si": 10, "O_O_bonds": 0}, "structure_from_the_learned_potentials": {"cell_angstrom": [10.5, 10.5, 29.0], "elements": "Si Si O O Si O O Si O Si Si Si O O O O Si Si O O O O Si O O O O O Si O Si O O O O O Si O Si O Si O O O O O O O O O Si O Si Si Si Si O Si O O O O O Si Si O O O O O O Si O O O O O O Hf O O O O O Hf O O Hf O Hf O O Hf O O O Hf Hf O Hf Hf O O Hf O O O O Hf Hf O Hf Hf Hf O O O O Hf O O O O O O O Hf O Hf Hf O O Hf O O O O Hf Hf Hf O Hf O O O O Y Y Eu Y O O Y O O O O O Y Eu O Y O O", "tags": "10011110111001011101001010100101101010011100011111101000111000010011101011221221211222222111112112122221121222212121111222111111212221212121112211111111111111111111", "positions_angstrom": [[5.469, 2.698, 12.766], [10.06, 7.42, 6.208], [2.42, 7.739, 7.347], [4.447, 6.653, 11.571], [0.322, 9.409, 16.321], [0.596, 3.353, 9.393], [8.372, 6.347, 9.722], [6.4, 3.985, 6.755], [7.499, 8.133, 11.517], [3.334, 0.632, 11.867], [8.21, 1.624, 11.747], [7.18, 6.887, 5.902], [9.618, 8.591, 7.26], [8.144, 0.162, 12.492], [2.889, 2.609, 8.271], [0.811, 9.484, 9.911], [10.22, 3.48, 10.729], [7.715, 4.884, 9.469], [6.654, 5.325, 5.812], [0.439, 4.344, 11.834], [2.307, 5.9, 5.551], [6.117, 7.909, 5.172], [4.909, 5.152, 11.029], [0.992, 3.598, 6.745], [3.961, 4.39, 9.956], [8.722, 7.001, 5.343], [10.02, 7.593, 11.208], [6.251, 1.048, 8.319], [8.091, 9.01, 7.625], [2.506, 1.144, 13.146], [3.432, 8.661, 8.197], [2.451, 0.886, 10.488], [0.437, 9.689, 12.565], [0.709, 1.144, 8.192], [6.321, 5.051, 10.273], [4.889, 4.062, 7.324], [8.56, 6.944, 11.254], [2.571, 5.163, 8.025], [4.986, 8.916, 5.797], [3.745, 8.116, 9.652], [1.652, 0.186, 9.223], [2.705, 6.339, 18.098], [0.806, 8.001, 5.304], [0.138, 6.085, 6.969], [6.625, 2.439, 6.174], [9.788, 2.083, 11.653], [7.788, 1.488, 10.21], [5.336, 2.533, 14.366], [5.05, 4.257, 12.407], [8.726, 3.893, 10.246], [3.53, 8.014, 11.244], [2.778, 10.134, 8.19], [0.676, 8.676, 11.36], [1.266, 2.675, 8.08], [3.678, 4.028, 8.391], [6.469, 0.862, 6.694], [1.994, 7.715, 11.6], [6.964, 9.494, 12.146], [7.133, 2.586, 12.548], [7.447, 4.266, 7.954], [7.717, 10.283, 6.638], [4.834, 8.659, 7.403], [3.55, 8.438, 5.11], [6.926, 0.289, 9.59], [1.484, 5.181, 6.8], [7.299, 7.582, 7.388], [3.783, 9.516, 11.892], [7.869, 9.564, 9.102], [0.208, 6.068, 18.008], [5.354, 0.035, 5.769], [3.852, 6.328, 14.966], [2.321, 7.546, 5.732], [2.632, 7.822, 20.239], [7.974, 2.605, 18.105], [3.71, 4.384, 23.839], [6.155, 7.878, 23.887], [2.593, 0.935, 20.235], [6.475, 6.126, 22.075], [7.592, 0.879, 22.354], [0.242, 2.599, 18.183], [3.754, 6.123, 21.878], [0.098, 9.635, 17.985], [5.148, 7.913, 20.044], [9.008, 9.626, 21.878], [7.592, 4.378, 22.361], [8.962, 7.879, 23.835], [3.708, 0.879, 23.83], [2.343, 7.876, 22.356], [6.15, 0.874, 23.879], [1.402, 4.262, 18.422], [5.176, 0.872, 19.982], [5.388, 6.276, 18.206], [9.175, 9.618, 19.74], [8.131, 5.086, 15.216], [8.956, 0.881, 23.831], [6.852, 0.944, 16.306], [1.439, 7.908, 18.615], [10.256, 6.126, 23.464], [10.379, 7.89, 19.9], [2.343, 4.378, 22.361], [5.008, 9.624, 23.458], [6.474, 2.629, 22.072], [1.228, 9.627, 22.076], [2.212, 6.22, 15.921], [5.292, 2.475, 18.055], [6.154, 4.374, 23.89], [5.808, 4.319, 16.228], [9.002, 2.632, 21.878], [5.005, 6.125, 23.466], [2.34, 0.878, 22.359], [3.753, 2.634, 21.88], [9.305, 6.064, 19.793], [7.595, 7.876, 22.36], [4.051, 2.583, 19.772], [1.224, 6.126, 22.069], [10.393, 0.808, 19.933], [5.426, 9.612, 18.141], [7.843, 7.918, 20.195], [9.245, 2.638, 19.7], [8.96, 4.384, 23.836], [3.756, 9.624, 21.874], [1.223, 2.627, 22.069], [2.592, 9.656, 18.392], [7.871, 0.867, 20.132], [6.905, 7.6, 16.264], [2.578, 4.367, 20.068], [1.385, 0.885, 18.577], [7.932, 9.598, 18.146], [10.255, 9.626, 23.465], [4.052, 6.15, 19.731], [0.905, 7.874, 23.886], [0.899, 0.878, 23.888], [5.005, 2.627, 23.465], [5.063, 4.355, 19.96], [0.903, 4.374, 23.886], [7.94, 4.379, 20.216], [3.712, 7.877, 23.829], [4.088, 9.646, 19.773], [10.254, 2.627, 23.463], [6.574, 7.89, 18.497], [0.882, 0.296, 15.798], [6.629, 0.863, 18.387], [6.479, 9.625, 22.067], [9.002, 6.129, 21.878], [6.352, 9.195, 13.599], [2.758, 2.423, 18.157], [6.578, 4.418, 18.395], [7.342, 9.55, 15.479], [9.797, 4.715, 13.597], [7.557, 2.842, 15.399], [0.451, 5.93, 15.008], [1.354, 8.117, 16.449], [5.984, 6.074, 14.954], [8.382, 5.921, 12.484], [2.305, 4.299, 16.487], [8.068, 6.239, 18.218], [6.14, 10.16, 10.87], [9.443, 2.596, 14.393], [0.462, 0.985, 13.64], [9.205, 6.6, 16.307], [9.458, 8.842, 15.653], [4.118, 2.99, 16.213], [4.667, 1.626, 11.867], [10.417, 4.37, 19.907]]}, "structure_after_r2SCAN": {"cell_angstrom": [10.5, 10.5, 29.0], "elements": "Si Si O O Si O O Si O Si Si Si O O O O Si Si O O O O Si O O O O O Si O Si O O O O O Si O Si O Si O O O O O O O O O Si O Si Si Si Si O Si O O O O O Si Si O O O O O O Si O O O O O O Hf O O O O O Hf O O Hf O Hf O O Hf O O O Hf Hf O Hf Hf O O Hf O O O O Hf Hf O Hf Hf Hf O O O O Hf O O O O O O O Hf O Hf Hf O O Hf O O O O Hf Hf Hf O Hf O O O O Y Y Eu Y O O Y O O O O O Y Eu O Y O O", "tags": "10011110111001011101001010100101101010011100011111101000111000010011101011221221211222222111112112122221121222212121111222111111212221212121112211111111111111111111", "positions_angstrom": [[5.385, 2.756, 12.638], [10.06, 7.42, 6.208], [2.42, 7.739, 7.347], [4.524, 6.751, 11.558], [0.277, 9.664, 15.995], [0.505, 3.337, 9.335], [8.526, 6.314, 9.618], [6.4, 3.985, 6.755], [7.694, 8.238, 11.271], [3.314, 0.727, 11.782], [8.081, 1.606, 11.818], [7.18, 6.887, 5.902], [9.618, 8.591, 7.26], [7.836, 0.156, 12.6], [2.889, 2.609, 8.271], [0.822, 9.432, 9.891], [10.161, 3.352, 10.692], [7.745, 4.899, 9.441], [6.654, 5.325, 5.812], [0.496, 4.093, 11.805], [2.307, 5.9, 5.551], [6.117, 7.909, 5.172], [4.942, 5.256, 10.965], [0.992, 3.598, 6.745], [3.996, 4.444, 9.932], [8.722, 7.001, 5.343], [10.143, 7.486, 11.264], [6.251, 1.048, 8.319], [8.091, 9.01, 7.625], [2.518, 1.294, 13.054], [3.432, 8.661, 8.197], [2.372, 0.922, 10.444], [0.396, 9.771, 12.504], [0.709, 1.144, 8.192], [6.348, 5.215, 10.195], [4.889, 4.062, 7.324], [8.641, 6.952, 11.134], [2.571, 5.163, 8.025], [4.986, 8.916, 5.797], [3.718, 8.136, 9.662], [1.62, 0.163, 9.196], [2.6, 6.592, 17.661], [0.806, 8.001, 5.304], [0.138, 6.085, 6.969], [6.625, 2.439, 6.174], [9.678, 1.938, 11.568], [7.588, 1.48, 10.309], [5.12, 2.473, 14.177], [5.075, 4.345, 12.327], [8.673, 3.866, 10.281], [3.559, 8.097, 11.263], [2.778, 10.134, 8.19], [0.701, 8.686, 11.373], [1.266, 2.675, 8.08], [3.678, 4.028, 8.391], [6.469, 0.862, 6.694], [2.046, 7.782, 11.68], [6.862, 9.366, 12.009], [7.07, 2.66, 12.572], [7.447, 4.266, 7.954], [7.717, 10.283, 6.638], [4.834, 8.659, 7.403], [3.55, 8.438, 5.11], [6.872, 0.258, 9.576], [1.484, 5.181, 6.8], [7.299, 7.582, 7.388], [3.767, 9.623, 11.871], [7.924, 9.632, 9.081], [0.109, 6.301, 17.658], [5.354, 0.035, 5.769], [3.823, 6.625, 14.596], [2.321, 7.546, 5.732], [2.508, 8.031, 19.807], [7.85, 2.833, 17.634], [3.575, 4.606, 23.368], [6.02, 8.101, 23.415], [2.453, 1.179, 19.768], [6.34, 6.349, 21.603], [7.456, 1.101, 21.883], [0.104, 2.839, 17.728], [3.619, 6.346, 21.407], [-0.055, 9.762, 17.624], [5.006, 8.14, 19.597], [8.873, 9.848, 21.406], [7.457, 4.6, 21.889], [8.827, 8.101, 23.364], [3.574, 1.102, 23.358], [2.208, 8.098, 21.885], [6.015, 1.096, 23.408], [1.264, 4.476, 17.991], [5.029, 1.097, 19.544], [5.267, 6.517, 17.763], [9.04, 9.828, 19.3], [8.108, 5.252, 15.039], [8.821, 1.103, 23.36], [6.736, 1.107, 15.941], [1.3, 8.115, 18.237], [10.121, 6.349, 22.992], [10.238, 8.098, 19.514], [2.208, 4.6, 21.889], [4.873, 9.847, 22.987], [6.338, 2.851, 21.601], [1.093, 9.85, 21.605], [2.183, 6.5, 15.54], [5.18, 2.702, 17.636], [6.019, 4.596, 23.419], [5.686, 4.56, 15.745], [8.867, 2.854, 21.407], [4.87, 6.347, 22.995], [2.205, 1.101, 21.888], [3.618, 2.857, 21.409], [9.193, 6.268, 19.373], [7.46, 8.098, 21.889], [3.918, 2.807, 19.325], [1.089, 6.348, 21.598], [10.245, 1.032, 19.427], [5.295, 9.84, 17.729], [7.698, 8.167, 19.762], [9.111, 2.855, 19.234], [8.825, 4.606, 23.365], [3.621, 9.846, 21.403], [1.088, 2.849, 21.598], [2.439, 9.866, 17.986], [7.735, 1.094, 19.682], [6.872, 7.848, 15.902], [2.442, 4.604, 19.619], [1.247, 1.118, 18.085], [7.805, 9.811, 17.708], [10.12, 9.848, 22.994], [3.935, 6.382, 19.279], [0.77, 8.097, 23.415], [0.764, 1.101, 23.416], [4.87, 2.849, 22.994], [4.919, 4.585, 19.485], [0.768, 4.597, 23.415], [7.811, 4.586, 19.761], [3.577, 8.1, 23.357], [3.949, 9.873, 19.323], [10.119, 2.85, 22.992], [6.45, 8.122, 18.075], [0.938, 0.599, 15.716], [6.481, 1.07, 17.978], [6.344, 9.848, 21.595], [8.867, 6.351, 21.406], [6.228, 8.784, 13.364], [2.614, 2.675, 17.721], [6.454, 4.674, 17.931], [7.29, 9.79, 15.077], [9.776, 4.8, 13.461], [7.447, 3.026, 15.187], [0.42, 6.227, 14.647], [1.256, 8.35, 16.064], [5.946, 6.392, 14.484], [8.255, 5.967, 12.342], [2.16, 4.569, 16.053], [7.944, 6.481, 17.845], [6.024, 10.02, 10.754], [9.357, 2.632, 14.206], [0.455, 1.149, 13.503], [9.142, 6.935, 15.951], [9.438, 9.267, 15.188], [3.966, 3.251, 15.841], [4.657, 1.707, 11.643], [10.285, 4.565, 19.466]]}, "run_times": ["melt and quench of 2 cells with the learned potential PET-MAD, 64 runs (164 atoms): 2,312 to 5,777 s each on 4 vCPUs (AMD EPYC, Intel Xeon).", "r²SCAN relaxation in VASP, 128 runs (164 atoms): 1,114 to 4,416 s each on 16 vCPUs (AMD EPYC, Intel Xeon).", "HSE06 single point in VASP, 4 runs (164 atoms): 1,417 to 2,151 s each on 16 vCPUs (AMD EPYC)."]}